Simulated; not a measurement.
{"formula": "CsMgMnBr5", "space_group": "C2/c", "property": "orbital make-up of the electronic states", "method": {"name": "r²SCAN+U+rVV10 (U = 1.7 eV on Mn), with Löwdin's projections of the states", "program": "our DFT code", "known_error": "In our tests on eleven compounds of Cr to Ni, VASP's U, which acts on other orbitals than our DFT code's, gave the d states 1 to 9 points more of the valence edge, in one made the lowest empty state another band's, and moved the d states' centre up by up to 0.4 eV and the anion's p down by up to 0.6 in the five where those were compared, while another choice of orbitals often changes a share by 10 to 60% of itself."}, "notes": ["Our DFT code projects the states on free atoms' orbitals, made orthogonal by Löwdin's method, and our own script averages over energy, so counts and shares are approximate.", "A shell's centre is the mean energy of the middle 80% of its filled states, over all its element's atoms, and its marks are the means around their 10% and 90% points. Its count includes its share of the bonds, so a formally empty shell has one too.", "Energies are from the valence-band top, and states are counted down to −12 eV, or −17 for Cs 5p and Br 4p. A shell may have gaps between its marks, so its centre is a mean and needn't be a level. Weight in a distant band can pull a mark far out, and the centre too.", "The U lowers the filled states of the shell that it acts on and raises the empty ones, so these figures depend on its size.", "The shares of the highest filled and the lowest empty state are means over any states that are degenerate with them. Those within 0.3 eV can differ, since a flatter band nearby can outweigh that state.", "The empty d shell of Cs isn't projected on, so the other atoms' shares take in part of that weight.", "These states are calculated without spin–orbit coupling, which would split Br 4p and Cs 5p.", "The remaining notes are on the crystal's structure and ground state.", "In our tests on five chlorides and bromides, the gap in r²SCAN with a U was up to 1.5 eV too narrow.", "r²SCAN+U+rVV10 can choose the wrong magnetic order, or give one to a crystal that really has none."], "caution": "Some of these results are doubtful; see the notes after them.", "structure": {"cell": {"a": 9.287, "b": 12.507, "c": 9.712, "beta": 110.25}, "sites": [["Cs", "4e", 0, 0.3487, 0.25], ["Mg", "4a", 0, 0, 0], ["Mn", "4e", 0, 0.6893, 0.25], ["Br", "4e", 0, 0.0656, 0.25], ["Br", "8f", 0.1084, 0.1958, 0.5976], ["Br", "8f", 0.1974, 0.4208, 0.9453]], "relaxed_in": "r²SCAN+U+rVV10 (U = 1.7 eV on Mn)", "starting_structure": "a calculated one from the Alexandria database"}, "values": {"filled_shells": {"Cs 5p": {"electrons_per_atom": 6.0, "centre_eV": -6.35, "lower_mark_eV": -6.4, "upper_mark_eV": -6.0}, "Mn 3d": {"electrons_per_atom": 5.2, "centre_eV": -2.8, "lower_mark_eV": -3.6, "upper_mark_eV": -0.6}, "Br 4p": {"electrons_per_atom": 5.7, "centre_eV": -1.36, "lower_mark_eV": -3.1, "upper_mark_eV": -0.3}}, "shares_within_0.3_eV_of_the_valence_band_top_percent": {"Br 4p": 86, "Mn 3d": 13, "the rest": 2}, "shares_within_0.3_eV_of_the_conduction_band_bottom_percent": {"Mn 3d": 55, "Br 4p": 4, "the rest": 42}, "shares_of_the_highest_filled_state_percent": {"Br 4p": 85, "Mn 3d": 14, "the rest": 2}, "shares_of_the_lowest_empty_state_percent": {"Mn 3d": 12, "Br 4p": 4, "the rest": 84}}, "ground_state": {"method": "r²SCAN+U+rVV10", "program": "our DFT code", "energy_above_hull_meV_per_atom": 84, "magnetic_order": "antiferromagnetic"}, "notes_on_the_results": {"notes": ["The highest energy at which Cs 5p holds most of the states is −6.27 eV, and the next band begins 2.25 eV above that.", "The rest of the states lies in shells that aren't named, such as most elements' outer s, or in no orbital, as between the atoms. At the conduction-band bottom it is so large that the named shells are a poor description. Most metals' empty p shells aren't projected on, so their neighbours' counts and shares take in part of that weight."]}, "run_times": {"this_property": ["Our DFT code, r²SCAN+U+rVV10 single point with density of states (32 atoms, 3×3×3 k-mesh, 210-point k-mesh for the density of states, spin-polarised): 1.9 min on 16 vCPUs (AMD EPYC)."]}}